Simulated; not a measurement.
{"formula": "SrLaIr2Ga2", "space_group": "P-3m1", "property": "optical response and colour of a metal", "method": {"name": "r²SCAN", "program": "dft", "known_error": "In our tests on 21 metals, its reflectance near 633 nm missed the measured one by 4 percentage points in the median, but by 19 to 28 in copper, TiN and AuAl₂, and in an earlier test by 38 in VN."}, "notes": ["The spectrum is that of independent particles, without local fields or spin–orbit coupling. The free electrons' damping isn't calculated, but taken as 0.1 eV. The transitions between bands are smeared by 0.1 eV, and their lifetimes, which would smooth peaks and dips, are left out.", "A reflectance is a flat surface's at normal incidence, and the colour is that of its mirror reflection in daylight. They and ε are means over polarisations. The film is free-standing and has that mean ε, and the sunlight is AM1.5G. The sphere is far smaller than the wavelength, and a value for a range is a mean over photon energy. The dip is the lowest clear local minimum from 390 to 750 nm, and its place is only rough.", "r²SCAN misplaces the f levels of La, so the transitions from or to them are unreliable.", "The lowest plasmon is taken as the first energy at which ε₁ rises through zero with an ε₂ under 2, or under 5 if that zero is sharp. The strongest peak of energy loss can lie far higher. Over 8 eV ε₁ often grazes zero, so the plasmon can be many eV wide, and another zero could have counted. Its energy hasn't been tested against measurement."], "structure": {"cell": {"a": 4.285, "c": 8.677}, "sites": [["Sr", "1a", 0, 0, 0], ["La", "1b", 0, 0, 0.5], ["Ir", "2d", "1/3", "2/3", 0.2735], ["Ga", "2d", "1/3", "2/3", 0.7449]], "relaxed_in": "r²SCAN", "starting_structure": "a calculated one from the Alexandria database"}, "values": {"unscreened_plasma_energy_of_free_electrons_eV": 4.3, "least_unscreened_plasma_energy_over_polarisations_eV": 2.98, "polarisation_of_plasmon_and_onset": "across c", "lowest_plasmon_eV": 12.57, "interband_onset_eV": null, "reflectance_percent": {"450 nm": 51, "550 nm": 56, "633 nm": 55, "650 nm": 54}, "permittivity_at_633_nm": {"ε1": -2.6, "ε2": 19}, "dip_in_reflectance": {"wavelength_nm": 430, "reflectance_percent": 50}, "interband_ε2": {"0.5 eV": 37, "0.75 eV": 30, "1 eV": 29, "1.25 eV": 30, "1.5 eV": 25, "2 eV": 19, "3 eV": 12, "5 eV": 4.7}, "plasmonic_quality_−ε1/ε2_at_633_nm": 0.14, "colour_CIELAB": {"L*": 79, "a*": -1, "b*": 5, "C*": 5}, "sunlight_absorbed_by_an_opaque_piece_percent": 42, "daylight_through_a_10_nm_film_percent": 27, "width_of_hyperbolic_range_eV": 0.0, "absorption_of_a_small_sphere_in_water_um2_per_um3": {"400 to 700 nm": 17, "700 to 1350 nm": 5.8}, "mean_interband_ε2_from_800_to_2500_nm": 29}, "ground_state": {"method": "r²SCAN", "program": "dft", "energy_above_hull_meV_per_atom": 20, "magnetic_order": "none"}, "notes_on_the_results": {"notes": ["The free electrons' plasma energy is 4.30 eV (4.8 across c and 3.0 along c). The plasmon is given for light polarised across c, where the crystal conducts best. That polarisation's ε₁ first rises through zero at 6.21 eV, but with an ε₂ of 3.0 that is too damped to count as a plasmon. With such a loss a zero counts only if its width is under a fifth of its energy, and this one's width is 2.38 eV. The lowest zero that is sharp, or has little loss, is the plasmon at 12.57 eV.", "Up to 8 eV, the mean ε₂ of the transitions between bands has a local peak of 5.0 at 7.0 eV. For light polarised across c, the ε₂ of the transitions between bands is already over 1 at 0.3 eV, the lowest energy that is looked at, so no onset is given. A clear window, in which it stays under 1 just above the plasmon, is looked for only where the plasmon lies under 5 eV.", "At 633 nm, by axis, ε is −7.1 + 23i across c and 6.4 + 12i along c. Depending on the polarisation, it reflects 62% across c and 39% along c, a contrast of 23 points.", "The absorption of a small sphere of it in water has no strong, clear peak between 0.5 and 5 eV, but rises to 90 μm² per μm³ by 5 eV. The sphere's plasmon needs ε₁ near −3.5 and a small ε₂.", "From 1.43 eV to 3.31 eV, ε₁ is negative for one polarisation and positive for another, and that is the widest of several such stretches. But to count as hyperbolic it has to be larger in size than ε₂ in both, and no such range is 0.05 eV wide. Within that stretch it comes nearest at 2.07 eV, where ε is −9.6 + 22i across c and 5.6 + 12i along c."]}, "run_times": {"this_property": ["r²SCAN single point with independent-particle optics (6 atoms, 500 k-points, 109 bands, k·p interpolation between the k-points): 79 s on 4 vCPUs (AMD EPYC)."]}}